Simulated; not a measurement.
{"formula": "SrCO3", "space_group": "R-3c", "property": "electric field gradients and quadrupole couplings", "method": {"name": "r²SCAN", "program": "dft", "known_error": "In our tests on 74 crystals, 83 quadrupole couplings of various elements lay typically 10% from the measured ones, and within 25% four times in five, though small ones can be far off."}, "notes": ["The gradients are for atoms at rest. Vzz is the tensor's principal value of largest size. A coupling is the size of eQVzz/h, for the isotope's tabulated quadrupole moment Q (Stone, IAEA, INDC(NDS)-0833, 2021).", "The remaining notes are on the crystal's structure and ground state.", "The gap in r²SCAN is typically 20 to 30% too narrow, by our tests."], "caution": "Some of these results are doubtful; see the notes after them.", "values": {"sites": {"Sr": {"Vzz_1e21_V_per_m2": -3.79, "asymmetry": 0.0, "isotope": "87Sr", "quadrupole_coupling_size_MHz": 28.0, "highest_NQR_line_MHz": 4.66}, "C": {"Vzz_1e21_V_per_m2": 3.13, "asymmetry": 0.0}, "O": {"Vzz_1e21_V_per_m2": 12.1, "asymmetry": 0.98, "isotope": "17O", "quadrupole_coupling_size_MHz": 7.51, "highest_NQR_line_MHz": 1.99}}}, "measured": ["Measured on SrCO3 (Pnma): field gradient asymmetry 0.16 (for Sr, by nuclear magnetic resonance, on a powder).", "Measured on SrCO3 (Pnma): quadrupole coupling 8.4 MHz (for Sr, for ⁸⁷Sr, by nuclear magnetic resonance, on a powder)."], "structure": {"cell": {"a": 5.205, "c": 18.419}, "sites": [["Sr", "6b", 0, 0, 0], ["C", "6a", 0, 0, 0.25], ["O", "18e", 0.2473, 0, 0.25]], "relaxed_in": "r²SCAN", "starting_structure": "a calculated one from the Materials Project"}, "ground_state": {"method": "r²SCAN", "program": "dft", "energy_above_hull_meV_per_atom": 53, "magnetic_order": "none"}, "notes_on_the_results": {"notes": ["By Löwdin's projections, O's p orbital along the axis of Vzz holds 1.42 electrons, and the two across it 1.73 each on average. These counts move charge from anions to cations, so they compare only between sites with like neighbours, and to about 0.03 electron. In our tests such counts followed large changes of a gradient, but not always those of about 10%.", "Where the asymmetry is near 1, Vzz's sign and axis say little.", "The remaining notes are on the crystal's structure and ground state.", "The crystal lies 53 meV per atom above another structure of this formula, a measured one (COD 9008198) in space group Pnma."]}, "run_times": {"this_property": ["r²SCAN single point with electric field gradients (10 atoms, 245 k-points): 7 s on 4 vCPUs (Intel Xeon).", "r²SCAN single point (10 atoms, 245 k-points): 8 s on 4 vCPUs (Intel Xeon).", "Together these used 60 vCPU-seconds."]}}